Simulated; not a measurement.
{"formula": "FrReO4", "space_group": "I4_1/a", "property": "electric field gradients and quadrupole couplings", "method": {"name": "r²SCAN", "program": "dft", "known_error": "In our tests on 74 crystals, 83 quadrupole couplings of various elements lay typically 10% from the measured ones, and within 25% four times in five, though small ones can be far off."}, "notes": ["The gradients are for atoms at rest. Vzz is the tensor's principal value of largest size. A coupling is the size of eQVzz/h, for the isotope's tabulated quadrupole moment Q (Stone, IAEA, INDC(NDS)-0833, 2021). The gradients are calculated with harder PAW data than usual, which can change the gradients at elements other than Re by about a tenth.", "Spin–orbit coupling is left out, which can move the gradients at and beside Re. In our tests it moved some heavy elements' by next to nothing, and Bi's in Bi₂Se₃ by over half.", "The remaining notes are on the crystal's structure and ground state.", "Nearly all the compounds of Fr from which the hull is built are copies of like elements' compounds, so a missing competing phase is likelier than usual.", "The gap in r²SCAN is typically 20 to 30% too narrow, by our tests."], "structure": {"origin_choice": 2, "cell": {"a": 6.2, "c": 14.128}, "sites": [["Fr", "4a", 0, 0.25, 0.125], ["Re", "4b", 0, 0.25, 0.625], ["O", "16f", 0.0955, 0.0424, 0.6953]], "relaxed_in": "r²SCAN", "starting_structure": "a guess, made by putting other elements into another crystal's structure, with its cell estimated from like compounds, by learned potentials and a fit to DFT's volumes"}, "values": {"sites": {"Fr": {"Vzz_1e21_V_per_m2": -6.96, "asymmetry": 0.0}, "Re": {"Vzz_1e21_V_per_m2": 1.64, "asymmetry": 0.0, "Vzz_axis": "along c", "isotope": "187Re", "quadrupole_coupling_size_MHz": 77.0, "highest_NQR_line_MHz": 23.1}, "O": {"Vzz_1e21_V_per_m2": 2.58, "asymmetry": 0.06, "isotope": "17O", "quadrupole_coupling_size_MHz": 1.59, "highest_NQR_line_MHz": 0.478}}}, "ground_state": {"method": "r²SCAN", "program": "dft", "energy_above_hull_meV_per_atom": 0, "magnetic_order": "none"}, "notes_on_the_results": {"notes": ["By Löwdin's projections, Re's d orbitals hold 4.60 electrons, and dxy + dx²−y² − (dxz + dyz)/2 − dz² is 0.00, with z along the axis of Vzz. These counts move charge from anions to cations, so they compare only between sites with like neighbours, and to about 0.03 electron. A positive imbalance makes Vzz more positive, but uneven p orbitals, which aren't counted, often outweigh it."]}, "run_times": {"this_property": ["r²SCAN single point with electric field gradients (12 atoms, 144 k-points, 800 eV cutoff): 42 s on 4 vCPUs (Intel Xeon).", "r²SCAN single point (12 atoms, 144 k-points): 23 s on 4 vCPUs (Intel Xeon).", "Together these used 4.3 vCPU-minutes."]}}